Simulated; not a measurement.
{"formula": "Li2Nb4O11", "space_group": "C2/m", "property": "dielectric response", "method": {"name": "r²SCAN perturbation theory for the field, and r²SCAN+rVV10 finite displacements for the vibrations, at 0 K", "program": "dft"}, "notes": ["The indices and the reflectance, at normal incidence, hold well below the gap and above the vibrations, and the polarisability is by Clausius and Mossotti's relation. A single permittivity is a mean over directions, and the single index and the reflectance follow from the mean electronic permittivity. The principal indices are listed lowest first, and the birefringence is their spread.", "Tensors have x along a and y in the plane of a and b, and a Born tensor is that of the atom at its site's listed position, with a row for each direction of the field. An element's sites are numbered in the structure's order.", "The listed frequencies are harmonic, at Γ and transverse, with each degenerate set given once, and a negative one is imaginary. Stability away from Γ wasn't calculated.", "The remaining notes are on the crystal's structure and ground state.", "In a wide-gap oxide of Ti, V, Nb, Ta, Mo or W, the gap in r²SCAN+rVV10 is typically 0 to 15% below the measured edge of absorption, by our tests."], "caution": "Some of these results are doubtful; see the notes after them.", "structure": {"cell": {"a": 15.499, "b": 3.735, "c": 9.365, "beta": 124.78}, "sites": [["Li", "4i", 0.0991, 0, 0.7317], ["Nb", "4i", 0.1509, 0, 0.1342], ["Nb", "4i", 0.3667, 0, 0.57], ["O", "2a", 0, 0, 0], ["O", "4i", 0.1688, 0, 0.4166], ["O", "4i", 0.1685, 0, 0.9676], ["O", "4i", 0.3127, 0, 0.3338], ["O", "4i", 0.348, 0, 0.788], ["O", "4i", 0.4966, 0, 0.3301]], "relaxed_in": "r²SCAN+rVV10", "starting_structure": "a calculated one from the Materials Project"}, "values": {"static_permittivity": null, "electronic_permittivity": 3.92, "ionic_permittivity": null, "refractive_index": 1.98, "principal_refractive_indices": [1.85, 2.037, 2.049], "birefringence": 0.199, "reflectance_below_the_gap": 0.108, "electronic_polarisability_Å3_per_formula_unit": 26.2, "static_permittivity_tensor": null, "electronic_permittivity_tensor": [[3.56, 0, 0.29], [0, 4.15, 0], [0.29, 0, 4.06]], "born_charges_e": [{"site": "Li", "mean": 1.35, "tensor": [[1.61, 0, -0.27], [0, 1.17, 0], [-0.04, 0, 1.27]]}, {"site": "Nb1", "mean": 5.73, "tensor": [[5.18, 0, 0.95], [0, 5.9, 0], [1.82, 0, 6.11]]}, {"site": "Nb2", "mean": 4.93, "tensor": [[3.5, 0, 0.61], [0, 6.1, 0], [-0.25, 0, 5.18]]}, {"site": "O1", "mean": -2.63, "tensor": [[-3.83, 0, -2.14], [0, -1.27, 0], [-3.26, 0, -2.78]]}, {"site": "O2", "mean": -2.57, "tensor": [[-1.33, 0, -0.01], [0, -4.92, 0], [0.23, 0, -1.46]]}, {"site": "O3", "mean": -1.66, "tensor": [[-1.93, 0, 0.96], [0, -0.74, 0], [0.95, 0, -2.3]]}, {"site": "O4", "mean": -2.31, "tensor": [[-1.6, 0, -0.72], [0, -1.27, 0], [-0.6, 0, -4.06]]}, {"site": "O5", "mean": -2.57, "tensor": [[-1.08, 0, 0.15], [0, -4.57, 0], [0.47, 0, -2.05]]}, {"site": "O6", "mean": -1.6, "tensor": [[-2.44, 0, -0.61], [0, -1.04, 0], [-0.95, 0, -1.3]]}], "infrared_active_frequencies_cm-1": [-200, 91, 112, 131, 133, 157, 208, 212, 226, 231, 262, 269, 273, 325, 435, 469, 482, 528, 554, 660, 688, 806, 889, 986], "permittivity_that_each_adds": null, "other_optical_frequencies_cm-1": [-198, 96, 109, 117, 142, 149, 174, 199, 212, 224, 245, 270, 273, 294, 365, 399, 486, 497, 566, 571, 689, 744, 903, 990], "highest_polar_longitudinal_frequency_cm-1": 1029}, "ground_state": {"method": "r²SCAN+rVV10", "program": "dft", "energy_above_hull_meV_per_atom": 111, "magnetic_order": "none"}, "notes_on_the_results": {"notes": ["Light that passes straight through the layers has indices of 2.037 and 2.045, which differ by 0.008.", "The static permittivity is too unsure to count as a result. A vibration at Γ is imaginary, at 200i cm⁻¹, so in r²SCAN+rVV10 the crystal would distort, unless zero-point motion or heat holds it. The ions' response holds only at a minimum. Moving the atoms along the vibration at 200i cm⁻¹ would lower the space group to C2. From the electrons and the real vibrations alone, the static permittivity would be 14.6 along b, and from 11.5 to 32.7 in the plane of a and c, with a mean of 19.6. That leaves out a polar vibration that came out imaginary or at zero, so a real crystal's value may be far higher for a field along that vibration's dipole.", "The lowest optical vibration's kinetic energy is 92% Li, and the highest one's 85% O and 14% Nb.", "The structure's symmetry forbids piezoelectricity.", "The remaining notes are on the crystal's structure and ground state.", "Another structure of this formula, one from the Materials Project in space group C2/c, lies 56 meV per atom below the crystal."], "on_the_method": {"known_error": "In our tests against measurements, in r²SCAN, electronic permittivities under 5, in transition metals' compounds, were typically 10% off (4 crystals)."}}, "run_times": {"this_property": ["r²SCAN+rVV10 finite-difference Γ-point phonons with their ground state (17 atoms, 40 k-points): 3.5 min on 16 vCPUs (Intel Xeon).", "r²SCAN DFPT permittivity and Born charges with their ground state (17 atoms, 40 k-points, further k-points of its own for the field's response): 14 s on 16 vCPUs (AMD EPYC).", "Together these used 59 vCPU-minutes."]}}